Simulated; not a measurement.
{"formula": "Ba2TeSe2", "space_group": "I4/mmm", "property": "point defect", "of": {"defect": "Br on Se's site"}, "method": {"name": "DD-RSH-CAM supercell at one k-point, with the atoms held where r²SCAN+rVV10 left them after a search in PBEsol, and corrected for its size", "program": "VASP 6.6.1, with our DFT code for the band gap and the permittivities, and pydefect 0.10.1 for the correction", "known_error": "Seventeen donors' levels were 0.19 eV from measured ones on average, but the six deeper than 0.1 eV were 0.4 off and the worst 1.7."}, "notes": ["Charges from +1 to −1 were calculated, in a supercell of 50 atoms whose images lie 11.0 Å apart. There, at one mean-value k-point, away from Γ, VASP relaxed eleven defect structures with PBEsol, and then, with r²SCAN+rVV10, the best at each charge that the defect held. A relaxation stops, often at its first step in the second functional, once it is predicted to gain under 4 meV more in the first or 8 meV in the second, and that gain is counted. One that runs out of steps may have up to 50 meV left. The size correction (after Kumagai and Oba) uses a static permittivity of 12 to 27 by axis.", "VASP then ran DD-RSH-CAM on four of the defect's structures and on the perfect cell, with the atoms held. Those are the states that were stable in r²SCAN or might become so, and the hybrid hasn't tested any other charge. The valence-band top is the perfect cell's highest level, moved by r²SCAN's step from its k-point to the true top, and the gap of 2.3 eV is DD-RSH-CAM's by our DFT code. These values leave out spin–orbit coupling, which narrows the ground state's gap by 0.09 eV. DD-RSH-CAM's share of exact exchange falls from 100% at short range to 15% at long range, which is the inverse of the crystal's electronic permittivity, and is half way between at 0.4 Å.", "Only the nearest neighbours are listed, so longer bonds may be left out.", "The remaining notes are on the crystal's structure and ground state.", "The gap in r²SCAN+rVV10 is typically 20 to 30% too narrow, by our tests."], "structure": {"cell": {"a": 4.527, "c": 16.624}, "sites": [["Ba", "4e", 0, 0, 0.3676], ["Te", "2a", 0, 0, 0], ["Se", "4e", 0, 0, 0.1709]], "relaxed_in": "r²SCAN+rVV10", "starting_structure": "a calculated one from the Alexandria database"}, "values": {"host_band_gap_eV": 2.26, "stable_charges": [1, -1], "further_charges_may_be_stable": true, "transition_levels": [{"charges": "+1/-1", "above_valence_band_eV": 1.49, "below_conduction_band_eV": 0.77}]}, "ground_state": {"method": "r²SCAN+rVV10", "program": "our DFT code", "energy_above_hull_meV_per_atom": 30, "magnetic_order": "none"}, "notes_on_the_results": {"notes": ["As the Fermi level rises through the gap, the defect's charge goes from +1 to −1. (+1/−1) lies 1.49 eV above the valence-band top and 0.77 eV below the conduction-band bottom. It takes more than one electron at once, but there the charge 0 lies 0.04 eV higher, so near that a negative U isn't shown.", "Counting from the valence-band top, the study from r²SCAN+rVV10's energies, in HSE06's gap of 2.0 eV, has (+1/0) at 0.95 eV; (0/−1) unsettled at 1.57 eV. That puts (+1/0) 1.02 eV below HSE06's conduction-band bottom. That study's energy at a charge of 0 isn't plain r²SCAN's, whose self-interaction tends to spread a carrier. The trapped electron's energy is taken from its orbital, as calculated in the same structure without that carrier.", "At a charge of +1, it has 1 Te at 3.15 Å and 5 Ba at 3.31 to 3.38 Å, where Se had 1 Te at 2.84 Å and 5 Ba at 3.27 Å. At a charge of −1, it has 5 Ba at 3.01 to 3.41 Å and 1 Te at 3.39 Å, where Se had 1 Te at 2.84 Å and 5 Ba at 3.27 Å, and lies 0.7 Å off the site.", "With self-interaction taken out, the study in r²SCAN traps an electron 1.02 eV from the conduction-band bottom, at a charge of 0. Methods can differ by half an eV or more on such a carrier, even on one structure."]}, "run_times": {"this_property": ["Our DFT code, r²SCAN DFPT permittivity and Born charges with their ground state (5 atoms, 100 k-points, 600-point k-mesh for the density and further k-points of its own for the field's response): 64 s on 4 vCPUs (AMD EPYC).", "Our DFT code, RPA@r²SCAN dielectric matrix at one q-point with its ground state (5 atoms, 9 k-points, 711 empty bands, 150 eV screening cutoff): 25 s on 16 vCPUs (Intel Xeon).", "Our DFT code, DD-RSH-CAM single point (5 atoms, 75 k-points): 57 s on 16 vCPUs (Intel Xeon).", "Our DFT code, DD-RSH-CAM's screened stand-in single point with band energies (5 atoms, 75 k-points, bands at 6 k-points): 35 s on 16 vCPUs (AMD EPYC).", "Our DFT code, r²SCAN single point, 2 runs (5 atoms): 6 s (75 k-points) and 6 s (243 k-points) on 4 vCPUs (AMD EPYC).", "Our DFT code, r²SCAN single point with band energies, 3 runs (5 atoms, 75 k-points): from 7 s (bands at 16 k-points) to 11 s (bands at 56 k-points) on 4 vCPUs (AMD EPYC), summing to 25 s.", "Our DFT code, HSE06 single point with band energies (5 atoms, 75 k-points, bands at 5 k-points): 60 s on 16 vCPUs (Intel Xeon).", "Our DFT code, r²SCAN single point with band energies (5 atoms, 147 k-points, bands at 4 k-points): 6 s on 4 vCPUs (Intel Xeon).", "Our DFT code, r²SCAN DFPT Γ-point phonons, permittivity and Born charges with their ground state (5 atoms, 100 k-points, 600-point k-mesh for the density and further k-points of its own for the field's response): 98 s on 4 vCPUs (Intel Xeon).", "pydefect, finite-size charge corrections, 31 runs: 2 to 6 s each on 4 vCPUs (AMD EPYC), summing to 1.8 min.", "Its runs, timed or not, include those on the perfect crystal, and the semilocal search for the defect's structures."]}}